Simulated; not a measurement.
{"material": "amorphous Nd₁O₀.₉₁N₀.₃₉ on 3C-SiC", "family": "amorphous insulators on silicon, germanium and other cubic channels", "design": {"channel": "3C-SiC", "host": "Nd", "guest": null, "share": 0.3, "nitrogen": 0.3}, "what": "band alignment of amorphous Nd₁O₀.₉₁N₀.₃₉ and 3C-SiC(001), as the mean of 10 stacks", "method": "A stack is periodic, with two abrupt interfaces on 3C-SiC(001), and has no native oxide, interlayer, hydrogen or fixed charge. Both of the channel's faces end in Si. The insulator has just enough extra anions to take the electrons of the faces' cut bonds. The insulator was melted and quenched between the faces by the learned potential PET-MAD, with every mass set to 25 u, under restraints that keep the channel whole, its back bonds free of anions, the anions apart and the film unpolarised. Then r²SCAN relaxed it for up to about eight steps at one k-point, with the channel's inner planes held, and lined up the two sides by the potentials at their atoms. The insulator's edges are medians over 6 cells of the glass alone, which PET-MAD quenched and r²SCAN relaxed. They are from PBE0 with 1/ε∞ of exact exchange, in one snapshot of PET-MAD's zero-point and 300 K vibrations. The channel's edges are HSE06's at r²SCAN's lattice, with the valence edge raised as spin–orbit coupling raises r²SCAN's. The code is our DFT code, but for the channel's lattice and spin–orbit shift and the glass's ε∞, which are VASP's. The optical permittivity is from r²SCAN in VASP.", "check_against_measurements": {"summary": "This method failed its check, against internal photoemission from one group on 12 channels and photoemission from seven groups on silicon. Between channels, a change in the insulator's conduction edge over the channel's valence edge was 0.68 eV off (root mean square), where 0.5 was allowed and predicting no change gives 0.70. A change of insulator was 0.69 eV off for electrons, against 0.64, and 0.87 for holes, against 0.92. Without silica, both were about twice as far off as predicting no change. Against internal photoemission, the conduction edges of insulators other than silica lay 0.5 eV too low on silicon, on average, and 0.5 eV too high on germanium. Barriers for holes were 0.7 eV too high on average, and Al₂O₃'s and HfO₂'s on silicon 0.9 to 2.3 eV too high. Nine of the alloy channels weren't compared, SiGe among them. The channel's gap, which the barrier for electrons subtracts, is unchecked, as are the density, the permittivity and the bonds.", "properties": {}}, "known_limit": "Where our DFT code holds a lanthanide's 4f shell in the core, it uses pslibrary's PAW files with an added f projector. That projector was set by agreement with VASP, so a repeat in VASP isn't wholly independent.", "caveats": ["The potential feels no long-range field, and it sets where the ions near the interface end up, and so the interface's dipole. Melting eight pairs again in r²SCAN moved their mean barriers by up to 0.7 eV, and the standard errors leave that out.", "A stack has a gap if r²SCAN gives it over 0.3 eV at its one k-point. The others are averaged in, and the mean is unsound if they are the majority.", "The learned potential treated Nd as La. DFT has Nd with its 4f shell in the core, so the edges leave out any 4f levels.", "By our own rule, a cell is partly crystallised if its cations' strongest Bragg peak is over half a perfect crystal's. Glassy ones have 0.15 to 0.4 of it, and some lie between.", "The hybrid's gaps of these glasses can miss those of real films by about 2 eV either way. Silica's is 9.9 eV against a measured 8.9 (Afanas'ev and Stesmans, 2000)."], "percent_of_stacks_with_a_gap": 90.0, "channel_gap_ev": 2.221, "values": {"electron_barrier_ev": 0.916, "hole_barrier_ev": -0.321, "insulator_gap_ev": 2.816, "density_g_cm3": 6.301, "optical_permittivity": 5.046}, "standard_errors_of_sampling": {"electron_barrier_ev": 0.185, "hole_barrier_ev": 0.131, "insulator_gap_ev": 0.138, "density_g_cm3": 0.08, "optical_permittivity": 0.059}, "standard_deviation_between_stacks_ev": 0.395, "with_the_glass_edges_from": {"r2scan": {"electron_barrier_ev": 0.576, "hole_barrier_ev": -0.841}, "hse06": {"electron_barrier_ev": 0.79, "hole_barrier_ev": -0.412}, "dielectric_dependent_pbe0_at_rest": {"electron_barrier_ev": 0.993, "hole_barrier_ev": -0.269}}, "partly_crystallised_but_counted_with_the_rest": {"stacks": "1 of 10", "cells_of_the_glass": "0 of 6"}, "definitions": "The barrier for holes is the channel's valence edge less the insulator's, and that for electrons is the insulator's conduction edge less the channel's. By our own rule, the glass's valence edge passes over one filled level for every 20 anions, which in oxides usually puts it 0.2 to 0.7 eV under the highest, and with nitrogen can put it further. Its conduction edge passes over up to as many empty levels that are spread over fewer than ten atoms.", "run_times": ["r²SCAN and HSE06 on the channel's crystal in our DFT code (8 atoms): 9 s on 16 vCPUs (AMD EPYC).", "melt, quench and vibrations of the glass with PET-MAD, 6 runs (92 atoms): 1,351 to 1,465 s each on 4 vCPUs (AMD EPYC).", "r²SCAN relaxation of the glass in our DFT code, 6 runs (92 atoms): 174 to 1,582 s each on 16 vCPUs (AMD EPYC, Intel Xeon).", "levels of the glass in our DFT code, once with HSE06 and twice with dielectric-dependent PBE0, 6 runs (92 atoms): 245 to 805 s each on 16 vCPUs (AMD EPYC, Intel Xeon).", "melt and quench of the insulator on the channel with PET-MAD, 10 runs (228 atoms): 499 to 1,244 s each on 16 vCPUs (AMD EPYC, Intel Xeon).", "r²SCAN relaxation of the stack in our DFT code, 10 runs (228 atoms): 117 to 385 s each on 16 vCPUs (AMD EPYC, Intel Xeon)."]}